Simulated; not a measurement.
{"formula": "TiCu6Zn6", "space_group": "Immm", "property": "plasma frequency and Fermi velocity", "method": {"name": "r²SCAN", "program": "The DFT code and BoltzTraP2 26.3.1", "known_error": "In our tests on 28 metals, its plasma frequencies missed the measured ones by 13% in the median and were mostly too high, most of all in the magnets Fe and FeSn, at 1.7 and 2.6 times the measured."}, "notes": ["BoltzTraP2 interpolated the bands from 4939 irreducible k-points. The sums over the Fermi surface are at 300 K, without spin–orbit coupling. The plasma frequency is Drude's, unscreened. All electrons are taken to have one mean free path λ, which isn't calculated. Correlations that make electrons heavier are left out.", "These are the figures of the magnetic order that is given, and can change much with that order.", "The remaining notes are on the crystal's structure and ground state.", "r²SCAN can give a metal moments that are too large, or that the real one lacks, and can choose the wrong order."], "structure": {"cell": {"a": 4.832, "b": 8.361, "c": 8.522}, "sites": [["Ti", "2a", 0, 0, 0], ["Cu", "4h", 0, 0.2716, 0.5], ["Cu", "8k", 0.25, 0.25, 0.25], ["Zn", "4g", 0, 0.3391, 0], ["Zn", "4i", 0, 0, 0.3447], ["Zn", "4j", 0.5, 0, 0.1873]], "relaxed_in": "r²SCAN", "starting_structure": "a calculated one from the Alexandria database"}, "values": {"plasma_frequency_eV": 3.49, "rms_fermi_velocity_1e5_m_per_s": 3.98, "resistivity_times_mean_free_path_1e-16_ohm_m2": 17.8, "lowest_plasma_frequency_eV": 3.13, "highest_plasma_frequency_eV": 3.85, "resistivity_times_mean_free_path_along_best_axis_1e-16_ohm_m2": 15.5, "resistivity_times_mean_free_path_along_worst_axis_1e-16_ohm_m2": 21.0}, "ground_state": {"method": "r²SCAN", "program": "dft", "energy_above_hull_meV_per_atom": 50, "magnetic_order": "antiferromagnetic"}, "notes_on_the_results": {"notes": ["The plasma frequency is 3.85 eV along a, 3.44 along b and 3.13 along c, with a root mean square of 3.49. On their own k-mesh, these sums have 0.39 states per eV and atom at the Fermi level.", "The resistivity times λ is 15.5 × 10⁻¹⁶ Ω m² along a, 17.8 along b and 21.0 along c, with a harmonic mean of 17.8."]}, "run_times": {"this_property": ["r²SCAN single point with band energies, 42 runs (26 atoms, 250 k-points, spin-polarised): from 77 s (bands at 52 k-points) to 5.5 min (bands at 275 k-points) on 16 vCPUs, summing to 2.4 h.", "BoltzTraP2, band interpolation and Boltzmann transport, 5 runs (26 atoms, 20 bands): from 4 s (52 irreducible k-points) to 25 s (1,885 irreducible k-points) on 4 vCPUs (AMD EPYC), summing to 48 s.", "BoltzTraP2, band interpolation and Boltzmann transport (26 atoms, 20 bands, 4,939 irreducible k-points): 83 s on 32 vCPUs (Intel Xeon).", "Together these used 39 vCPU-hours."]}}